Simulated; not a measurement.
{"formula": "CuAl2O4", "space_group": "I4_1/amd", "property": "refractive index and optical absorption", "method": {"name": "r²SCAN by independent particles, moved to HSE06's gap, without excitons, local fields, phonons or spin–orbit coupling", "program": "dft", "known_error": "We have no test on magnets, and in our tests on 54 other crystals with direct gaps over 1.2 eV, it missed the refractive index measured below the gap by 3% on average."}, "notes": ["The onsets share the error of HSE06's gap. In our tests on nine magnetic oxides of copper, HSE06's gap was always wider than the measured one, by 1.4 eV on average.", "The remaining notes are on the crystal's structure and ground state.", "r²SCAN can choose the wrong magnetic order, or give one to a crystal that really has none."], "caution": "Some of these results are doubtful; see the notes after them.", "structure": {"origin_choice": 2, "cell": {"a": 5.853, "c": 7.624}, "sites": [["Cu", "4a", 0, 0.75, 0.125], ["Al", "8d", 0, 0, 0.5], ["O", "16h", 0, 0.0379, 0.2531]], "relaxed_in": "r²SCAN", "starting_structure": "a calculated one from the Open Quantum Materials Database"}, "values": {"refractive_index_at_long_wavelengths": 1.87, "electronic_permittivity": 3.51, "refractive_index_at_589_nm": 1.95, "refractive_index_at_589_nm_by_polarisation": {"across c": 1.96, "along c": 1.91}, "birefringence_at_long_wavelengths": 0.023, "birefringence_at_589_nm": 0.05, "abbe_number": 12, "onset_of_direct_absorption_at_1_per_μm_eV": 3.17, "onset_above_band_gap_eV": 0.11, "onset_of_direct_absorption_at_10_per_μm_eV": 3.21, "direct_absorption_at_589_nm_per_μm": 0, "efficiency_of_an_ideal_solar_cell_0.5_μm_thick_by_direct_absorption_percent": 2.9}, "ground_state": {"method": "r²SCAN", "program": "dft", "energy_above_hull_meV_per_atom": 65, "magnetic_order": "antiferromagnetic"}, "notes_on_the_results": {"notes": ["Every transition is moved up by 2.56 eV, which makes the least direct gap 3.17 eV, as in HSE06. The band gap in HSE06 is 3.05 eV, and without phonons nothing is absorbed between the two.", "The transition across r²SCAN's least direct gap is weak: its Kane energy 2|p|²/m is 0.07 eV, as a mean over polarisations (0.10 across c and 0.00 along c). That is summed over the 2 transitions within about 0.03 eV of the lowest. No transition at that point up to 3.0 eV higher has a mean Kane energy of 1 eV. But absorption is strong just above that gap, so the transition across the least direct gap doesn't describe the edge.", "Some polarisation reaches 1 per μm at 3.17 eV, and at 3.29 eV all of them do, a spread of 0.12 eV. By axis, it is first reached at 3.17 eV across c and 3.29 eV along c.", "Up to 10 eV, the mean ε₂, smoothed, has peaks of 2.0 at 3.5 eV, 3.0 at 4.7 eV and 1.4 at 5.9 eV.", "Sunlight (AM1.5G) offers 1.6 mA/cm² above the band gap of 3.05 eV, of which a film 500 nm thick on a mirror, with no reflection at its front, absorbs 1.2 by direct transitions. With only the radiative loss of a perfect absorber with that gap, a film's efficiency would be 2.9%. That is as uncertain as the absorption near the edge.", "The shift exceeds the gap that it corrects, so the strength of the absorption near the edge is uncertain. Where that absorption is strong, the index is uncertain too, even at long wavelengths. In a magnet one shift for all transitions is crude, and those within an ion's own shell, which colour many such crystals, are missing.", "The order of its spins splits polarisations that the given structure makes alike, so the spread of the onsets is unsure, and the birefringence may owe something to that order.", "The remaining notes are on the crystal's structure and ground state.", "Without a U, the gap in r²SCAN of a compound with moments on an open d shell can be several times too narrow."]}, "run_times": {"this_property": ["HSE06 single point with band energies (28 atoms, 32 k-points, bands at 3 k-points, spin-polarised): 40 s on 16 vCPUs (AMD EPYC).", "r²SCAN single point with independent-particle optics, 2 runs (28 atoms, 360 k-points, spin-polarised): 62 s (1 k-point for the optics, 34 empty bands) and 9.3 min (66 empty bands) on 16 vCPUs (AMD EPYC).", "Together these used 2.9 vCPU-hours."]}}